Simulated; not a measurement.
{"material": "amorphous Sn₇₇In₂₃ oxide", "family": "amorphous oxide semiconductors", "design": {"base": "Sn", "second": "In", "second_percent": 23, "third": null, "third_percent": 0, "fourth": null, "fourth_percent": 0}, "nominal_atomic_percent": {"In": 7.97, "O": 65.34, "Sn": 26.69}, "method": "One cell of this glass, which learned potentials quenched from the melt and DFT then relaxed. One cell's values scatter about the glass's. Springs kept the hot anions from pairing. So fast a quench leaves more disorder than a real glass has, and the composition may really crystallise or unmix. VASP then calculated the cells in r²SCAN+rVV10 at one k-point, without spin. A cell counts as relaxed if no force is over 0.15 eV/Å. A learned potential proposes how the ions follow a strain or a field, and directions in which it slides are pinned. That can leave one cell's modulus a fifth too high. The moduli are Voigt's averages, an upper bound. Neighbours are counted within 1.32 times the cation's usual distance to its three nearest anions, and their means are over the cations. The mean bond length averages each kind of bond's median. The formation energy is from the elements' crystals and molecules, whose runs had their own cutoff and k-meshes, with no correction. The electrons' responses are plain r²SCAN's. The spectrum is of independent electrons on a finer mesh, with the empty bands raised by HSE06's shift. Tauc's line is fitted where α is 30,000 to 200,000 per cm, and no gap is given where it ends well below the cells' lowest transitions. The index is at 633 nm, from ε∞ in a finite field, with that spectrum's dispersion.", "check_against_measurements": {"summary": "Against measurements on dense films and bulk glasses of oxides and oxynitrides, this method's mean error, and its root-mean-square error in a change, were: density 1% low and 5% (45 cases); Young's modulus 18% low and 21% (29 cases); index 1% high and 3% (34 cases); dielectric constant κ 3% low and 37% (76 cases); Tauc gap 13% low and 23% (31 cases, and 1 with no value). Over amorphous materials of all sorts, they were 1% high and 2% for 50 bond lengths, and 1% high and 13% for 53 coordination numbers. No formation energy or thermal conductivity was compared.", "properties": {"density": {"bar": "met", "least_change_taken_as_resolved": "12%"}, "Young's modulus": {"bar": "missed, with an error in a change of 21% (23% among films), against a bar of 11% and 64% for predicting no change", "least_change_taken_as_resolved": "26%"}, "refractive index": {"bar": "missed, with an error in a change of 4.1% among films, against a bar of 3.5% and 19% for predicting no change", "least_change_taken_as_resolved": "7%"}, "dielectric constant κ": {"bar": "missed, with an error in a change of 37% (45% among films), against a bar of 15% and 90% for predicting no change", "least_change_taken_as_resolved": "57%"}, "mean bond length": {"bar": "missed, with an error in a change of 2.7% among films, against a bar of 2% and 22% for predicting no change", "least_change_taken_as_resolved": "4%"}, "mean coordination number": {"bar": "missed, with an error in a change of 13% (15% among films), against a bar of 10% and 69% for predicting no change", "least_change_taken_as_resolved": "17%"}}}, "atoms_in_the_cell": {"In": 8, "O": 66, "Sn": 27}, "density_g_per_cm3": 6.685, "youngs_modulus_gpa": 117.196, "mean_coordination": 6.114, "mean_bond_length_angstrom": 2.103, "formation_energy_ev_per_atom": -1.751, "bulk_modulus_gpa": 112.18, "shear_modulus_gpa": 44.195, "failures": [], "structure_from_the_learned_potential": {"cubic_cell_side_angstrom": 10.918, "positions_angstrom": {"In": [[4.974, 0.326, 0.253], [1.046, 4.574, 1.592], [9.875, 3.606, 7.72], [9.713, 6.961, 2.141], [5.958, 5.671, 8.153], [4.649, 0.222, 5.979], [9.143, 1.867, 0.401], [1.93, 2.426, 6.075]], "O": [[8.559, 6.317, 4.113], [9.134, 0.227, 9.923], [6.063, 9.856, 1.427], [8.425, 0.814, 2.201], [7.464, 6.196, 9.467], [1.406, 2.29, 3.971], [8.26, 10.063, 7.237], [2.505, 8.823, 2.108], [8.321, 3.185, 3.353], [1.273, 6.421, 7.787], [9.807, 0.656, 4.531], [10.844, 10.705, 1.456], [4.305, 2.264, 10.246], [3.886, 4.022, 3.227], [0.1, 7.886, 0.516], [6.017, 5.147, 4.249], [3.593, 6.806, 4.094], [1.376, 1.485, 9.844], [10.671, 8.487, 3.419], [2.581, 7.506, 9.942], [2.789, 4.359, 5.716], [4.074, 4.985, 9.166], [4.788, 9.285, 7.107], [2.348, 9.132, 7.899], [7.997, 9.292, 3.972], [9.893, 5.629, 8.786], [7.901, 4.441, 6.858], [5.992, 7.985, 4.869], [1.886, 8.044, 5.4], [7.999, 6.445, 1.007], [10.562, 2.882, 1.809], [8.701, 8.965, 1.389], [2.412, 3.105, 1.156], [10.383, 5.486, 0.519], [6.804, 1.308, 10.456], [6.635, 3.771, 9.129], [0.826, 9.973, 10.059], [5.743, 7.52, 2.185], [4.218, 6.7, 7.188], [10.522, 8.163, 8.852], [5.457, 2.093, 1.923], [1.918, 3.565, 8.09], [3.305, 10.287, 10.219], [4.055, 9.679, 4.455], [6.551, 2.75, 5.152], [3.236, 0.486, 1.719], [5.208, 4.978, 0.802], [5.911, 0.986, 7.536], [5.79, 9.908, 9.605], [2.976, 6.131, 1.72], [1.82, 4.996, 10.448], [8.456, 1.819, 7.603], [9.7, 7.71, 6.433], [7.192, 7.158, 7.052], [7.758, 3.558, 0.804], [5.109, 4.04, 6.97], [9.585, 3.275, 9.79], [9.93, 3.774, 5.284], [0.54, 5.965, 3.042], [0.267, 10.262, 7.089], [5.19, 7.469, 10.186], [8.126, 8.68, 9.788], [0.073, 1.949, 6.967], [2.89, 0.891, 7.105], [6.145, 0.227, 4.237], [3.888, 1.896, 4.761]], "Sn": [[3.183, 2.168, 2.766], [10.306, 2.53, 3.731], [4.776, 5.832, 2.713], [9.622, 0.477, 6.581], [1.848, 10.169, 0.865], [6.86, 8.074, 0.47], [9.53, 10.115, 2.926], [3.714, 6.114, 10.795], [6.941, 1.724, 3.25], [5.95, 3.179, 0.041], [4.091, 8.822, 8.998], [9.905, 9.429, 10.662], [4.68, 3.801, 5.046], [6.695, 2.794, 7.342], [7.325, 0.029, 8.848], [2.497, 3.064, 9.988], [2.859, 5.233, 7.517], [1.68, 0.058, 8.497], [1.726, 7.554, 3.373], [7.971, 7.825, 5.305], [5.795, 9.325, 3.35], [8.736, 7.325, 8.3], [8.651, 4.943, 10.549], [0.701, 8.251, 7.006], [8.008, 4.523, 4.82], [0.622, 6.614, 9.879], [4.059, 8.034, 5.66]]}}, "structure_relaxed_by_dft": {"cubic_cell_side_angstrom": 10.876, "positions_angstrom": {"In": [[4.938, 0.318, 0.232], [1.043, 4.551, 1.612], [9.91, 3.594, 7.708], [9.659, 6.937, 2.153], [5.911, 5.671, 8.16], [4.647, 0.229, 5.966], [9.151, 1.84, 0.396], [1.932, 2.409, 6.04]], "O": [[8.525, 6.321, 4.102], [9.111, 0.227, 9.841], [6.036, 9.833, 1.411], [8.392, 0.825, 2.186], [7.454, 6.165, 9.436], [1.414, 2.255, 3.944], [8.208, 10.009, 7.17], [2.512, 8.77, 2.084], [8.303, 3.193, 3.371], [1.261, 6.403, 7.748], [9.757, 0.66, 4.511], [10.811, 10.702, 1.443], [4.283, 2.24, 10.187], [3.89, 4.004, 3.214], [0.098, 7.857, 0.519], [6.016, 5.135, 4.249], [3.579, 6.759, 4.097], [1.349, 1.488, 9.804], [10.647, 8.477, 3.395], [2.564, 7.479, 9.908], [2.78, 4.352, 5.677], [4.014, 4.928, 9.14], [4.8, 9.256, 7.076], [2.35, 9.09, 7.838], [7.966, 9.253, 3.922], [9.875, 5.602, 8.758], [7.886, 4.453, 6.859], [5.956, 7.953, 4.834], [1.871, 8.024, 5.365], [7.95, 6.436, 1.011], [10.535, 2.87, 1.811], [8.663, 8.963, 1.356], [2.423, 3.097, 1.146], [10.331, 5.462, 0.55], [6.773, 1.285, 10.41], [6.609, 3.768, 9.116], [0.823, 9.926, 10.008], [5.671, 7.505, 2.144], [4.181, 6.7, 7.194], [10.472, 8.135, 8.812], [5.426, 2.083, 1.934], [1.829, 3.572, 8.049], [3.286, 10.236, 10.149], [4.014, 9.663, 4.424], [6.535, 2.731, 5.157], [3.221, 0.473, 1.702], [5.174, 4.941, 0.806], [5.895, 0.989, 7.537], [5.77, 9.816, 9.584], [2.939, 6.097, 1.729], [1.788, 4.977, 10.413], [8.445, 1.827, 7.553], [9.66, 7.665, 6.39], [7.14, 7.135, 7.026], [7.732, 3.524, 0.825], [5.078, 4.024, 6.967], [9.566, 3.251, 9.76], [9.941, 3.801, 5.279], [0.522, 5.929, 3.075], [0.266, 10.216, 7.056], [5.173, 7.384, 10.102], [8.085, 8.65, 9.717], [0.092, 1.916, 6.927], [2.906, 0.908, 7.105], [6.137, 0.224, 4.236], [3.886, 1.889, 4.749]], "Sn": [[3.194, 2.152, 2.749], [10.279, 2.533, 3.734], [4.764, 5.806, 2.713], [9.582, 0.47, 6.554], [1.837, 10.116, 0.855], [6.819, 8.058, 0.444], [9.497, 10.09, 2.895], [3.683, 6.077, 10.768], [6.923, 1.729, 3.248], [5.927, 3.152, 0.053], [4.068, 8.755, 8.938], [9.862, 9.387, 10.592], [4.677, 3.789, 5.036], [6.688, 2.797, 7.335], [7.288, 10.873, 8.814], [2.483, 3.06, 9.935], [2.827, 5.212, 7.475], [1.687, 0.056, 8.465], [1.721, 7.513, 3.356], [7.923, 7.832, 5.295], [5.752, 9.3, 3.326], [8.701, 7.276, 8.253], [8.616, 4.909, 10.53], [0.691, 8.217, 6.965], [8.004, 4.535, 4.833], [0.614, 6.591, 9.842], [4.032, 8.019, 5.639]]}}, "run_times": ["melt and quench on the learned potential PET-MAD-S 1.6 (with VASP's single points, to correct its pressure), 5 runs (98 to 101 atoms): 3,111 to 5,654 s each on 16 vCPUs (AMD EPYC, Intel Xeon).", "r²SCAN+rVV10 relaxation in VASP, 6 runs (98 to 101 atoms): 486 to 1,676 s each on 16 vCPUs (AMD EPYC, Intel Xeon).", "r²SCAN response to a field in VASP, 4 runs (101 atoms): 1,845 to 3,771 s each on 16 vCPUs (AMD EPYC, Intel Xeon).", "r²SCAN+rVV10 force constants in VASP, 4 runs (101 atoms): 723 to 1,370 s each on 16 vCPUs (AMD EPYC, Intel Xeon).", "r²SCAN+rVV10 elastic constants in VASP, 6 runs (98 to 101 atoms): 1,155 to 2,287 s each on 16 vCPUs (AMD EPYC, Intel Xeon).", "HSE06 levels in VASP, 4 runs (101 atoms): 214 to 517 s each on 16 vCPUs (AMD EPYC, Intel Xeon).", "r²SCAN optical spectrum in VASP, 4 runs (101 atoms): 1,301 to 2,947 s each on 16 vCPUs (AMD EPYC, Intel Xeon).", "melt and quench on the learned potential PET-MAD-S 1.6 (101 atoms): 3,226 s on 16 vCPUs (AMD EPYC)."]}